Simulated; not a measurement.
{"step": "Ti(NH)F* → Ti(HF)N*", "face": "TiN(100)", "about": "Part of a network of reactions for the thermal atomic layer deposition of TiN on itself. The slab was cut from the crystal at rev-vdW-DF2's lattice (a = 4.230 Å), and is 6.4 Å thick, with its lowest 50% of atoms held and N and Ti outermost. In rev-vdW-DF2 it had the lowest surface energy of 6 endings with the film's own formula, of 6 low-index faces that aren't polar, each in its smallest cell. In rev-vdW-DF2's tests of this slab with Cl, CO and an adatom, a finer k-mesh than the energies' moved an energy of adsorption by up to 0.03 eV (1.4%), a wider cell (where the site was the same) by 0.010 eV (0.5%), and more held layers by 0.12 eV (6.2%), where the percentages are of those energies' mean size. Its low work function can bring the program's warning of density in the vacuum, but 7.5 Å more vacuum moved the energies of NH₃, NH₂ and Br by under 0.001 eV (0.1% of their binding). Vibrations are taken on a rigid slab, so by the reduced mass the stretch of a bond to one of its N, other than H's, can be a quarter or more too low.", "method": "Plane-wave PAW DFT in our DFT code. rev-vdW-DF2 made the structures and vibrations, from starts that learned potentials proposed, and r²SCAN+rVV10, optB88-vdW and RPBE are single points on those structures. optB88-vdW is close kin to rev-vdW-DF2, so their agreement shows little, and RPBE has no dispersion, so it binds large fragments too weakly. A star marks what is adsorbed. Each fragment is alone in its cell on a clean face, where a film that grows is crowded and rough. Energies are electronic, with no zero-point energy unless they say so. The slab is Ti48N48, with its lowest 48 atoms held, in a cell of 1.07 nm² by 25 Å, with a dipole correction. Its k-mesh is 2×2 shifted for structures and 3×3 for energies, which are extrapolated from a Gaussian smearing of 0.2 eV. Each energy had a search for lower electronic states. rev-vdW-DF2's also tested for a magnet, and the other methods have spin only where it found one. Wavenumbers are with the slab held still, so by the reduced mass the stretch of a bond to one of its atoms is too low, by up to about half where that atom is much the lighter. Reactants and products are each at their lowest found, and apart, from runs that aren't among those timed here. Atoms count as bonded within 1.22 times the sum of their covalent radii plus 0.1 Å, and hollows of different stacking aren't told apart.", "search": "The learned potential PET-MAD began 36 scans and 80 guesses with the bonds half made, and refined the lowest. DFT tried 1 of the lowest paths, and a lower one may exist. Moves between sites and conformers are taken to be faster than the step. One calculator jumped between all these structures, which is the likely cause of any warning on its trajectory's energy.", "known_errors": ["Against 15 barriers of small molecules on Ru, Rh, Ir and NiAl, derived from measurements (three are those of functionals that match molecular beams, one of them RPBE), the mean absolute error was 0.41 eV (46% of the mean size) in rev-vdW-DF2, 0.50 (55%) in r²SCAN+rVV10, 0.35 (39%) in optB88-vdW and 0.16 (18%) in RPBE. On average rev-vdW-DF2 put the 7 from the gas 0.56 eV (77%) too low, the 5 splittings on the surface 0.29 eV (31%) too low and the 3 recombinations 0.28 eV (22%) too high. In rev-vdW-DF2, 29 differences between them of over 0.2 eV (0.87 on average) were 58% off, and 86% had the right sign. So rev-vdW-DF2 missed our pass mark (0.2 eV and 25%, with differences under 50% off and 85% right in sign). RPBE met it. Trends between faces are barely tested. No measured case had a halogen, a precursor or a large ligand, or was on Mo or a silicide.", "In all 26 whole reactions that were checked against tabulated enthalpies (of metal halides, carbonyls and RuO₄), all four methods put the way from the gaseous precursor to the film too far uphill, by a mean 1.6 to 1.9 eV a molecule (47% to 57% of the mean size). Their spread doesn't show this error, and how it's shared among the steps is unknown.", "A random 162 steps were searched again on PET-MAD alone, about three times as hard and from another seed. In rev-vdW-DF2 its top was over 0.1 eV lower (about 14% of a typical barrier) in 24, and that much higher in 11. Only 10 of the lower ones were converged saddles that lead to the products, and those were at most 0.5 eV lower.", "As a test of the program alone, VASP made r²SCAN+rVV10 single points on the same structures for 1099 steps of smaller fragments without spin. Its barriers differed from our DFT code's by a mean 0.004 eV (0.6% of their mean size), and by at most 0.03."], "outcome": "On the lowest proposed path DFT found no saddle, and its products relaxed straight back to the reactants. The path may rise further, so the barrier is a lower bound for it. The top is no stationary point: DFT relaxed it with its reacting coordinates held where PET-MAD's path was highest, and with springs on any other bond within the adsorbate that was about to part.", "in_rev-vdW-DF2": {"apart": {"Ti(NH)F*": "Ti to 1 N and 4 Ti; F to 1 Ti; N to 1 Ti"}, "along_the_path": {"before": {"eV_against_the_top_on_the_structures_mesh": -2.77, "parting_N3–H4_Å": 1.02, "forming_F2–H4_Å": 4.61, "bonded": "Ti to 1 N and 4 Ti; F to 1 Ti; N to 1 Ti"}, "top": {"eV_against_the_top_on_the_structures_mesh": 0.0, "parting_N3–H4_Å": 2.68, "forming_F2–H4_Å": 0.94, "bonded": "Ti to 1 N and 4 Ti; N to 1 Ti"}}, "at_the_top": {"bonds_to_the_slab_Å": {"Ti1–N(s)": [1.94], "Ti1–Ti(s)": [2.75, 3.0, 3.02, 3.12], "N3–Ti(s)": [1.9]}, "own_bonds_Å": {"Ti1–F2": 2.25, "Ti1–N3": 1.74, "F2–H4": 0.94}, "bader_charge_e": -0.12, "bader_charges_e": {"Ti1": 1.15, "F2": -0.76, "N3": -1.24, "H4": 0.72}, "work_function_eV": {"clean": 3.17, "with_it": 3.06}, "d_band_centre_of_the_bonded_atoms_when_clean_eV": 0.79, "largest_move_of_a_slab_atom_Å": 0.33, "wavenumbers_cm-1": "286i 229i 41 115 138 193 208 296 338 563 806 3815", "structure_Å": "Ti1 0.00 0.00 1.96; F2 -0.32 -0.13 4.19; N3 1.70 0.36 2.04; H4 0.57 0.04 4.44; Ti(s) -2.27 -0.44 -0.13; Ti(s) -0.55 2.15 -0.09; Ti(s) 2.04 0.42 0.17; Ti(s) 0.31 -2.16 -0.09; N(s) -0.12 -0.01 0.03"}}, "notes": ["Ti(HF)N* has no energy, as it relaxed to TiHNF*."], "run_times": ["a search for a fragment's poses with the learned potential PET-MAD (100 atoms): 370 s on 16 vCPUs (Intel Xeon).", "a search for a step's saddles with the learned potential PET-MAD (100 atoms): 909 s on 16 vCPUs (Intel Xeon).", "rev-vdW-DF2 search for a saddle and its ends in our DFT code, with the learned potential PET-MAD choosing the steps (100 atoms): 788 s on 16 vCPUs (AMD EPYC).", "rev-vdW-DF2 relaxation of a slab in our DFT code (96 atoms): 72 s on 16 vCPUs (Intel Xeon).", "rev-vdW-DF2 single point on a slab in our DFT code, with a search for lower electronic states, 3 runs (96 to 100 atoms): 53 to 916 s each on 16 vCPUs (AMD EPYC, Intel Xeon).", "r²SCAN+rVV10 single point on a slab in our DFT code, with a search for lower electronic states, 2 runs (96 to 100 atoms): 141 to 365 s each on 16 vCPUs (AMD EPYC, Intel Xeon).", "optB88-vdW single point on a slab in our DFT code, with a search for lower electronic states, 2 runs (96 to 100 atoms): 53 to 62 s each on 16 vCPUs (AMD EPYC).", "RPBE single point on a slab in our DFT code, with a search for lower electronic states, 2 runs (96 to 100 atoms): 46 to 125 s each on 16 vCPUs (AMD EPYC, Intel Xeon).", "rev-vdW-DF2 force constants of an adsorbate by finite differences in our DFT code (100 atoms): 597 s on 16 vCPUs (Intel Xeon)."]}